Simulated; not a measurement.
{"formula": "Y3Rh2Ga9", "space_group": "Immm", "property": "electric field gradients and quadrupole couplings", "method": {"name": "r²SCAN", "program": "dft", "known_error": "In our tests on 74 crystals, 83 quadrupole couplings of various elements lay typically 10% from the measured ones, and within 25% four times in five, though small ones can be far off."}, "notes": ["The gradients are for atoms at rest. Vzz is the tensor's principal value of largest size. A coupling is the size of eQVzz/h, for the isotope's tabulated quadrupole moment Q (Stone, IAEA, INDC(NDS)-0833, 2021). A site's number counts its element's sites in the structure's order."], "caution": "Some of these results are doubtful; see the notes after them.", "values": {"sites": {"Y1": {"Vzz_1e21_V_per_m2": -3.66, "asymmetry": 0.01}, "Y2": {"Vzz_1e21_V_per_m2": -4.69, "asymmetry": 0.3}, "Rh": {"Vzz_1e21_V_per_m2": -1.77, "asymmetry": 0.46}, "Ga1": {"Vzz_1e21_V_per_m2": -6.76, "asymmetry": 0.42, "Vzz_axis": "along a", "isotope": "69Ga", "quadrupole_coupling_size_MHz": 27.9, "highest_NQR_line_MHz": 14.4}, "Ga2": {"Vzz_1e21_V_per_m2": 4.8, "asymmetry": 0.11, "Vzz_axis": "at 78° to its shortest bond (to Ga)", "isotope": "69Ga", "quadrupole_coupling_size_MHz": 19.8, "highest_NQR_line_MHz": 9.94}, "Ga3": {"Vzz_1e21_V_per_m2": 4.11, "asymmetry": 0.15, "Vzz_axis": "at 70° to its shortest bond (to Ga)", "isotope": "69Ga", "quadrupole_coupling_size_MHz": 17.0, "highest_NQR_line_MHz": 8.52}}}, "structure": {"cell": {"a": 4.209, "b": 9.443, "c": 12.404}, "sites": [["Y", "2a", 0, 0, 0], ["Y", "4i", 0, 0, 0.3], ["Rh", "4h", 0, 0.1795, 0.5], ["Ga", "2d", 0.5, 0, 0.5], ["Ga", "8l", 0, 0.2821, 0.1334], ["Ga", "8l", 0, 0.3643, 0.3455]], "relaxed_in": "r²SCAN", "starting_structure": "a calculated one from the Alexandria database"}, "ground_state": {"method": "r²SCAN", "program": "dft", "energy_above_hull_meV_per_atom": 28, "magnetic_order": "none"}, "notes_on_the_results": {"notes": ["By Löwdin's projections, Ga1's p orbital along the axis of Vzz holds 0.88 electrons, and the two across it 0.69 each on average; Ga2's p orbital along the axis of Vzz holds 0.68 electrons, and the two across it 0.79 each on average; Ga3's p orbital along the axis of Vzz holds 0.72 electrons, and the two across it 0.79 each on average. These counts move charge from anions to cations, so they compare only between sites with like neighbours, and to about 0.03 electron. In our tests an imbalance of under 0.2 electron followed the gradient poorly.", "At Y1, Y2 and Rh, a coarser mesh of k-points may change the gradient by up to a quarter, or by 0.04 × 10²¹ V/m² where it is small."]}, "run_times": {"this_property": ["r²SCAN single point with electric field gradients, 2 runs (14 atoms): 13 s (400 k-points) and 26 s (768 k-points) on 16 vCPUs (AMD EPYC).", "r²SCAN single point (14 atoms, 400 k-points): 20 s on 16 vCPUs (AMD EPYC).", "Together these used 16 vCPU-minutes."]}}